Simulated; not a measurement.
{"material": "amorphous SiO₂/largely crystalline HfO₂ with an oxide layer of 50% La and 50% Sc", "family": "dipole layers between amorphous silica and largely crystalline hafnia", "design": {"dopant": "La", "codopant": "Sc", "share": 50}, "added_cations_1e14_per_cm2": {"La": 3.63, "Sc": 3.63}, "method": "Learned potentials made this structure. NEP89 quenched the two films, and PET-MAD relaxed them, and then, with every mass set to 25 u, melted the middle of the stack at 5000 K, held it at 3200 K for 4.5 ps, cooled it to 1400 K in 9 ps and then to 100 K, and relaxed it. r²SCAN at 500 eV (PAW, Γ point, dipole correction) then relaxed it for up to 12 steps, towards 0.12 eV/Å. Atoms tagged 0 stayed where the potentials put them, and those tagged 2 moved as one body. The undoped stacks' and crystalline oxides' values were calculated beforehand in the DFT code, with the same PAW files. A threshold shift is the vacuum step of a blank, which is the same stack with a layer of HfO₂, less this stack's.", "check_against_measurements": "This method missed its check: for six elements, differences between mean shifts were 0.32 V off, where 0.25 was allowed and predicting no change gives 0.44. That supports a large change's direction, and not its size. The other quantities are unchecked. Measured with Sc alone, in other stacks: −0.05 V for a whole film of its oxide, with fixed charge taken out (Adachi et al., ECS Transactions 11(4), 157, 2007).", "limits": "There is no silicon channel, gate metal or fixed charge, and the layer was put at the interface by hand. The potentials have no explicit long-range electrostatics. PET-MAD's energies favour large dipoles more than r²SCAN's do, so it probably exaggerates differences between layers. The slab's free faces can set its gap. The melt's height is fixed by an assumed volume for each oxide, which the added thickness mostly repeats.", "note": "This is one small glass. Its step scatters from glass to glass by 0.6 to 1.2 V, depending on the layer, so only the mean of many is a prediction. A state's shares are as the DFT code divides it among the atoms, and another division would give other shares.", "zero_of_the_shifts": "The blank only adds HfO₂ to HfO₂, which should shift nothing, yet its vacuum step lies 0.26 ± 0.05 V from that of the stack with no layer, for an unknown cause. So the zero of these shifts is unsure by about that much, and those from the blank were mostly more negative than the measured ones.", "threshold_shift_of_all_cells_V": {"mean": -0.437, "standard_error": 0.065, "cells": 128, "mean_from_the_stack_with_no_layer": -0.172}, "r2SCAN": {"vacuum_step_hafnia_less_silica_eV": -1.58, "slab_gap_eV": 4.224, "highest_filled_state_shares": {"O": 0.93, "Si": 0.0, "Hf": 0.02, "Sc": 0.02, "La": 0.03}, "lowest_empty_state_shares": {"O": 0.4, "Si": 0.0, "Hf": 0.6, "Sc": 0.0, "La": 0.0}, "threshold_shift_V": 0.152, "largest_force_left_eV_per_angstrom": 0.075, "dopants": {"La": {"effective_coordination_number": 4.9, "oxygen_bond_angstrom": 2.418, "share_of_its_oxygens_on_Si": 0.58, "share_of_its_oxygens_on_Hf": 0.53}, "Sc": {"effective_coordination_number": 5.48, "oxygen_bond_angstrom": 2.113, "share_of_its_oxygens_on_Si": 0.06, "share_of_its_oxygens_on_Hf": 0.94}}, "Si_O_Si_bridges": 43, "oxygens_on_one_Si": 10, "O_O_bonds": 0}, "structure_from_the_learned_potentials": {"cell_angstrom": [10.5, 10.5, 29.0], "elements": "O Si Si Si O O O Si O O O Si Si O Si O Si Si Si O Si O O Si O O O Si Si O O O O O Si O O Si O O Si O O O O Si O O Si O O O O Si O Si O O O Si Si O O Si O O O O O O O O O O O O O O O Hf O O O Hf O O O Hf O O Hf O Hf O O O O Hf O O O Hf O O Hf O O Hf Hf Hf O O O Hf O Hf O O O O O Hf Hf Hf Hf O O O Hf Hf O O Hf O O O Hf Hf Hf O Hf O O O Sc O O O O O O La Sc O Sc O Sc La La La O O O O", "tags": "00111100000110111001000110100110001110100111110011010100111110001101111012212111111212121221211121122221122121122121221212122111122212221121222111111111111111111111", "positions_angstrom": [[3.377, 3.662, 5.929], [4.443, 4.417, 6.913], [6.975, 6.349, 9.123], [6.344, 2.31, 11.724], [7.679, 7.38, 12.846], [2.059, 6.916, 11.621], [4.053, 10.207, 8.378], [3.452, 9.07, 7.375], [10.32, 10.194, 5.743], [0.429, 7.787, 7.026], [9.6, 4.135, 7.241], [3.002, 10.248, 12.108], [4.796, 9.818, 9.839], [0.727, 4.237, 5.285], [8.031, 4.194, 13.37], [4.025, 0.243, 10.949], [0.98, 8.025, 11.195], [1.226, 7.245, 8.374], [0.24, 4.218, 8.359], [6.946, 5.229, 14.069], [5.361, 7.169, 6.857], [0.87, 9.965, 8.198], [9.397, 2.346, 5.252], [8.416, 7.89, 11.528], [0.546, 1.036, 10.289], [4.699, 8.564, 6.471], [7.499, 1.46, 10.948], [9.644, 3.925, 5.654], [10.428, 0.563, 8.873], [1.742, 9.395, 11.436], [8.956, 10.456, 9.244], [4.219, 6.012, 6.79], [7.773, 5.666, 7.885], [6.551, 6.678, 5.865], [0.551, 1.112, 11.959], [5.241, 2.855, 10.624], [10.186, 3.957, 9.893], [0.819, 9.331, 6.698], [7.171, 3.645, 12.145], [2.749, 7.837, 8.213], [1.814, 3.294, 6.132], [7.99, 7.037, 10.185], [6.931, 9.878, 18.083], [3.659, 9.319, 13.276], [5.622, 7.293, 15.012], [2.612, 5.435, 11.934], [6.019, 4.172, 6.52], [0.948, 5.666, 8.471], [7.685, 0.042, 10.219], [6.306, 10.267, 9.451], [9.992, 1.498, 7.619], [10.036, 7.786, 11.954], [1.41, 1.772, 5.722], [4.796, 4.226, 9.914], [2.364, 9.515, 6.247], [7.235, 5.285, 6.375], [5.804, 5.079, 16.492], [1.348, 4.464, 11.901], [0.524, 7.85, 9.681], [10.356, 3.976, 11.533], [6.591, 6.073, 15.464], [4.112, 3.984, 8.438], [5.928, 7.349, 8.385], [10.37, 1.303, 6.038], [6.083, 5.232, 9.89], [2.122, 1.09, 12.491], [1.483, 3.366, 7.73], [7.945, 9.409, 11.341], [4.866, 8.393, 10.629], [10.258, 2.519, 12.153], [3.731, 5.032, 10.856], [8.346, 4.826, 5.259], [4.83, 3.976, 19.362], [3.397, 5.403, 21.931], [10.396, 0.152, 21.928], [0.329, 4.745, 14.983], [6.896, 7.93, 21.74], [6.422, 1.943, 17.771], [8.45, 3.248, 14.615], [3.43, 8.093, 19.624], [5.2, 6.805, 20.148], [1.562, 1.528, 20.11], [0.952, 2.075, 15.109], [10.397, 3.929, 23.316], [8.775, 6.759, 19.998], [8.645, 2.635, 23.688], [9.322, 4.868, 12.507], [1.646, 1.266, 22.21], [3.259, 1.518, 18.14], [5.146, 7.888, 23.696], [3.397, 3.928, 23.313], [0.546, 8.609, 14.871], [5.148, 1.265, 22.21], [3.534, 6.474, 18.252], [1.635, 6.74, 20.0], [0.112, 1.647, 17.965], [3.395, 2.676, 21.727], [2.333, 4.68, 15.106], [5.101, 1.497, 20.043], [1.65, 5.075, 23.747], [3.396, 0.15, 21.924], [8.646, 6.521, 22.227], [1.646, 2.635, 23.681], [9.088, 0.747, 16.034], [1.669, 5.618, 18.106], [8.647, 10.332, 23.744], [10.397, 5.405, 21.935], [6.933, 8.458, 19.652], [10.396, 9.185, 23.323], [10.446, 8.206, 19.597], [2.21, 6.398, 16.078], [5.146, 2.634, 23.682], [10.389, 2.68, 21.729], [8.634, 5.9, 18.141], [5.147, 5.074, 23.746], [0.142, 0.119, 14.996], [10.388, 7.932, 21.741], [8.644, 7.889, 23.702], [3.461, 9.281, 17.904], [6.895, 2.678, 21.728], [4.634, 0.608, 16.133], [8.646, 1.268, 22.213], [6.707, 2.771, 19.526], [5.149, 6.517, 22.224], [6.898, 3.927, 23.315], [10.429, 9.51, 18.001], [5.1, 9.341, 19.791], [9.839, 4.199, 18.008], [5.099, 0.259, 18.148], [3.397, 9.183, 23.319], [6.898, 5.403, 21.932], [1.648, 10.33, 23.741], [10.473, 2.831, 19.505], [5.145, 10.33, 23.742], [1.644, 7.889, 23.694], [8.648, 5.076, 23.748], [5.419, 5.653, 18.447], [3.249, 2.782, 19.676], [6.897, 9.183, 23.322], [1.677, 4.077, 19.551], [1.647, 6.518, 22.224], [6.897, 0.15, 21.928], [3.394, 7.928, 21.739], [8.59, 1.874, 19.828], [10.041, 3.06, 15.995], [7.267, 4.591, 18.924], [2.12, 3.905, 16.991], [10.269, 0.169, 13.009], [3.772, 3.176, 15.06], [8.141, 6.317, 16.077], [8.729, 9.378, 19.853], [5.269, 7.41, 12.62], [1.614, 0.082, 18.361], [1.718, 9.255, 19.872], [8.846, 0.235, 18.09], [10.487, 6.807, 17.962], [2.793, 1.835, 16.148], [9.853, 6.833, 14.431], [3.096, 8.599, 15.631], [5.959, 2.312, 15.245], [3.267, 5.575, 13.402], [1.859, 10.489, 16.186], [6.874, 7.09, 18.169], [5.783, 1.661, 13.062]]}, "structure_after_r2SCAN": {"cell_angstrom": [10.5, 10.5, 29.0], "elements": "O Si Si Si O O O Si O O O Si Si O Si O Si Si Si O Si O O Si O O O Si Si O O O O O Si O O Si O O Si O O O O Si O O Si O O O O Si O Si O O O Si Si O O Si O O O O O O O O O O O O O O O Hf O O O Hf O O O Hf O O Hf O Hf O O O O Hf O O O Hf O O Hf O O Hf Hf Hf O O O Hf O Hf O O O O O Hf Hf Hf Hf O O O Hf Hf O O Hf O O O Hf Hf Hf O Hf O O O Sc O O O O O O La Sc O Sc O Sc La La La O O O O", "tags": "00111100000110111001000110100110001110100111110011010100111110001101111012212111111212121221211121122221122121122121221212122111122212221121222111111111111111111111", "positions_angstrom": [[3.377, 3.662, 5.929], [4.443, 4.417, 6.913], [6.964, 6.338, 9.121], [6.411, 2.274, 11.529], [7.76, 7.396, 12.895], [2.16, 7.0, 11.361], [4.053, 10.207, 8.378], [3.452, 9.07, 7.375], [10.32, 10.194, 5.743], [0.429, 7.787, 7.026], [9.6, 4.135, 7.241], [2.94, 10.307, 11.988], [4.8, 9.884, 9.805], [0.727, 4.237, 5.285], [7.835, 4.338, 13.146], [4.008, 0.318, 10.887], [0.98, 8.065, 11.101], [1.226, 7.245, 8.374], [0.24, 4.218, 8.359], [6.584, 5.289, 13.7], [5.361, 7.169, 6.857], [0.87, 9.965, 8.198], [9.397, 2.346, 5.252], [8.45, 7.862, 11.538], [0.53, 1.171, 10.229], [4.699, 8.564, 6.471], [7.626, 1.448, 10.835], [9.644, 3.925, 5.654], [10.428, 0.563, 8.873], [1.696, 9.466, 11.294], [9.011, 10.348, 9.24], [4.219, 6.012, 6.79], [7.773, 5.666, 7.885], [6.551, 6.678, 5.865], [0.508, 1.223, 11.882], [5.291, 2.775, 10.443], [10.162, 4.001, 9.883], [0.819, 9.331, 6.698], [7.165, 3.656, 11.889], [2.749, 7.837, 8.213], [1.814, 3.294, 6.132], [7.967, 6.991, 10.221], [6.632, 9.885, 17.648], [3.581, 9.36, 13.137], [5.415, 7.37, 14.834], [2.6, 5.535, 11.853], [6.019, 4.172, 6.52], [0.948, 5.666, 8.471], [7.721, -0.008, 10.176], [6.319, 10.299, 9.423], [9.992, 1.498, 7.619], [10.077, 7.772, 11.908], [1.41, 1.772, 5.722], [4.794, 4.198, 9.895], [2.364, 9.515, 6.247], [7.235, 5.285, 6.375], [5.498, 5.059, 16.118], [1.244, 4.685, 11.941], [0.443, 7.869, 9.619], [10.298, 4.095, 11.512], [6.329, 6.078, 15.152], [4.112, 3.984, 8.438], [5.928, 7.349, 8.385], [10.37, 1.303, 6.038], [6.032, 5.256, 9.89], [2.073, 1.138, 12.427], [1.483, 3.366, 7.73], [7.888, 9.352, 11.312], [4.821, 8.446, 10.532], [10.282, 2.646, 12.151], [3.701, 4.899, 10.883], [8.346, 4.826, 5.259], [4.568, 4.06, 18.985], [3.087, 5.526, 21.497], [10.086, 0.275, 21.494], [0.202, 4.612, 14.794], [6.586, 8.054, 21.307], [6.269, 1.953, 17.416], [8.168, 3.441, 14.442], [3.147, 8.194, 19.21], [4.898, 6.897, 19.72], [1.275, 1.637, 19.678], [0.729, 2.042, 14.871], [10.087, 4.052, 22.883], [8.44, 6.898, 19.59], [8.335, 2.758, 23.254], [9.193, 4.983, 12.396], [1.336, 1.389, 21.777], [2.992, 1.575, 17.734], [4.836, 8.011, 23.262], [3.087, 4.051, 22.88], [0.439, 8.682, 14.58], [4.838, 1.388, 21.777], [3.241, 6.608, 17.814], [1.324, 6.849, 19.56], [-0.172, 1.784, 17.56], [3.085, 2.8, 21.293], [2.19, 4.666, 14.87], [4.801, 1.596, 19.62], [1.34, 5.199, 23.314], [3.086, 0.273, 21.491], [8.336, 6.644, 21.794], [1.336, 2.758, 23.247], [8.777, 0.885, 15.684], [1.342, 5.725, 17.751], [8.337, 10.455, 23.311], [10.087, 5.528, 21.501], [6.643, 8.513, 19.224], [10.086, 9.308, 22.889], [10.12, 8.344, 19.151], [1.762, 6.463, 15.739], [4.837, 2.757, 23.249], [10.079, 2.804, 21.296], [8.332, 5.958, 17.776], [4.837, 5.198, 23.312], [-0.094, 0.136, 14.787], [10.078, 8.055, 21.308], [8.334, 8.012, 23.269], [3.235, 9.375, 17.55], [6.585, 2.802, 21.294], [4.437, 0.654, 15.785], [8.336, 1.391, 21.779], [6.412, 2.864, 19.144], [4.839, 6.64, 21.79], [6.588, 4.051, 22.882], [10.097, 9.658, 17.555], [4.835, 9.432, 19.436], [9.645, 4.333, 17.654], [4.832, 0.319, 17.799], [3.087, 9.307, 22.886], [6.589, 5.527, 21.499], [1.338, 10.454, 23.308], [10.186, 2.936, 19.123], [4.836, 10.453, 23.308], [1.334, 8.012, 23.261], [8.338, 5.2, 23.315], [5.087, 5.729, 18.036], [2.934, 2.918, 19.195], [6.587, 9.306, 22.888], [1.355, 4.194, 19.217], [1.337, 6.641, 21.791], [6.588, 0.273, 21.494], [3.084, 8.051, 21.305], [8.306, 1.959, 19.447], [9.766, 3.016, 15.728], [6.992, 4.656, 18.531], [2.209, 4.052, 16.795], [10.152, 0.222, 12.795], [3.554, 3.156, 14.628], [7.875, 6.234, 15.74], [8.418, 9.499, 19.437], [5.291, 7.529, 12.49], [1.32, 0.202, 17.965], [1.402, 9.347, 19.433], [8.464, 0.37, 17.711], [10.142, 6.94, 17.522], [2.66, 1.76, 15.71], [9.863, 6.8, 14.428], [2.879, 8.562, 15.333], [5.813, 2.377, 14.952], [3.192, 5.769, 13.336], [1.657, 10.492, 15.882], [6.56, 7.132, 17.742], [5.852, 1.591, 12.847]]}, "run_times": ["melt and quench of 2 cells with the learned potential PET-MAD, 64 runs (164 atoms): 2,180 to 5,998 s each on 4 vCPUs (AMD EPYC, Intel Xeon).", "r²SCAN relaxation, 128 runs (164 atoms): 141 to 934 s each on 16 vCPUs (AMD EPYC, Intel Xeon).", "HSE06 single point, 4 runs (164 atoms): 595 to 769 s each on 16 vCPUs (AMD EPYC, Intel Xeon)."]}